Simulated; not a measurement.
{"formula": "Y4SnAsTe2", "space_group": "P2/m", "property": "optical response and colour of a metal", "method": {"name": "r²SCAN+rVV10", "program": "dft", "known_error": "In our tests on 21 metals, its reflectance near 633 nm missed the measured one by 4 percentage points in the median, but by 19 to 28 in copper, TiN and AuAl₂, and in an earlier test by 38 in VN."}, "notes": ["The spectrum is that of independent particles, without local fields or spin–orbit coupling. The free electrons' damping isn't calculated, but taken as 0.1 eV. The transitions between bands are smeared by 0.1 eV, and their lifetimes, which would smooth peaks and dips, are left out.", "A reflectance is a flat surface's at normal incidence, and the colour is that of its mirror reflection in daylight. They and ε are means over polarisations. The film is free-standing and has that mean ε, and the sunlight is AM1.5G. The sphere is far smaller than the wavelength, and a value for a range is a mean over photon energy.", "The lowest plasmon is taken as the first energy at which ε₁ rises through zero with an ε₂ under 2, or under 5 if that zero is sharp. The strongest peak of energy loss can lie far higher. Over 8 eV ε₁ often grazes zero, so the plasmon can be many eV wide, and another zero could have counted. Its energy hasn't been tested against measurement."], "structure": {"cell": {"a": 7.441, "b": 4.287, "c": 7.505, "beta": 109.34}, "sites": [["Y", "2m", 0.2643, 0, 0.7756], ["Y", "2n", 0.2506, 0.5, 0.2307], ["Sn", "1a", 0, 0, 0], ["As", "1e", 0.5, 0.5, 0], ["Te", "1f", 0, 0.5, 0.5], ["Te", "1g", 0.5, 0, 0.5]], "relaxed_in": "r²SCAN+rVV10", "starting_structure": "a calculated one from the Alexandria database"}, "values": {"unscreened_plasma_energy_of_free_electrons_eV": 3.45, "least_unscreened_plasma_energy_over_polarisations_eV": 3.26, "polarisation_of_plasmon_and_onset": "none, as they are those of the mean ε", "lowest_plasmon_eV": 15.57, "interband_onset_eV": null, "reflectance_percent": {"450 nm": 33, "550 nm": 33, "633 nm": 34, "650 nm": 35}, "permittivity_at_633_nm": {"ε1": 6.5, "ε2": 9.1}, "interband_ε2": {"0.5 eV": 2.1, "0.75 eV": 2.1, "1 eV": 3.0, "1.25 eV": 6.2, "1.5 eV": 8.4, "2 eV": 8.8, "3 eV": 8.4, "5 eV": 9.4}, "colour_CIELAB": {"L*": 65, "a*": 0, "b*": 0, "C*": 0}, "sunlight_absorbed_by_an_opaque_piece_percent": 63, "daylight_through_a_10_nm_film_percent": 44, "width_of_hyperbolic_range_eV": 0.0, "absorption_of_a_small_sphere_in_water_um2_per_um3": {"400 to 700 nm": 13, "700 to 1350 nm": 6.7}, "mean_interband_ε2_from_800_to_2500_nm": 4.2}, "ground_state": {"method": "r²SCAN+rVV10", "program": "dft", "energy_above_hull_meV_per_atom": 16, "magnetic_order": "none"}, "notes_on_the_results": {"notes": ["The free electrons' plasma energy is 3.45 eV (3.6 along b, 3.5 at 11° from a and 3.3 at 30° from c). The mean ε₁ first rises through zero at 0.91 eV, but with an ε₂ of 4.6 that is too damped to count as a plasmon. With such a loss a zero counts only if its width is under a fifth of its energy, and this one's width is 0.29 eV, which depends on the assumed damping. The lowest zero that is sharp, or has little loss, is the plasmon at 15.57 eV.", "Up to 8 eV, the mean ε₂ of the transitions between bands has local peaks of 9.5 at 1.7 eV, 9.6 at 3.5 eV and 9.9 at 4.8 eV. It is already over 1 at 0.3 eV, the lowest energy that is looked at, so no onset is given. A clear window, in which it stays under 1 just above the plasmon, is looked for only where the plasmon lies under 5 eV.", "At 633 nm, depending on the polarisation, the reflectance runs from 32 to 37%, a contrast of 5 points.", "Between 0.5 and 5 eV, a small sphere of it in water absorbs with its most prominent peak at 0.80 eV, where its cross-section for each volume is 18 μm² per μm³ and ε is −2.6 + 3.0i for the polarisation that absorbs most. By 5 eV that cross-section has risen further, to 45. The sphere's plasmon needs ε₁ near −3.5 and a small ε₂.", "From 5.29 eV to 5.92 eV, ε₁ is negative for one polarisation and positive for another, and that is the widest of several such stretches. But to count as hyperbolic it has to be larger in size than ε₂ in both, and no such range is 0.05 eV wide. Within that stretch it comes nearest at 5.72 eV, where ε is −0.85 + 8.3i along a and 0.85 + 8.3i perpendicular to the ab plane."]}, "run_times": {"this_property": ["r²SCAN+rVV10 single point with independent-particle optics (8 atoms, 250 k-points, 136 bands, k·p interpolation between the k-points): 38 s on 16 vCPUs (AMD EPYC)."]}}